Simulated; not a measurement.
{"formula": "Sr3Zn3Al2", "space_group": "Cmcm", "property": "relaxed structure and formation energy", "method": {"name": "r²SCAN", "program": "dft", "known_error": "On alloys and other crystals with few anions or none in our tests, it missed measured formation enthalpies by 0.05 eV per atom and volumes by 1.5% on average. Its competing phases and elements may have used any of our builds. Put on one zero, their energies agreed within 0.13 meV per atom in nine of ten, but about one magnetic run in fifty ended in another state."}, "notes": ["DFT took every step of the relaxation. No distortion of lower symmetry was looked for, except any that an order of spins or orbitals brings, so the crystal may be unstable against one.", "The hull is built from a list of measured and predicted phases of these elements, in the same method. Most of those were relaxed by a learned potential and then loosely by DFT, which in a few left the potential's cell as it was.", "The states at the Fermi level are averaged over about 0.1 eV.", "A label such as Sr1 counts that element's sites, in the structure's order.", "The formation energy is relative to fcc Sr (ferromagnetic in r²SCAN, unlike the real metal; the moments lower that metal by about 8 meV per Sr atom), hcp Zn and fcc Al.", "Our list of phases has no other structure of this formula, so none was compared."], "caution": "Some of these results are doubtful; see the notes after them.", "structure": {"cell": {"a": 4.716, "b": 11.301, "c": 15.605}, "sites": [["Sr", "4c", 0, 0.1002, 0.25], ["Sr", "8f", 0, 0.4029, 0.1031], ["Zn", "4c", 0, 0.7952, 0.25], ["Zn", "8f", 0, 0.1185, 0.0378], ["Al", "8f", 0, 0.3001, 0.5976]], "relaxed_in": "r²SCAN", "before_relaxation": {"source": "a calculated one from the Alexandria database", "space_group": "Cmcm", "cell": {"a": 4.729, "b": 11.453, "c": 15.597}, "sites": [["Sr", "4c", 0, 0.1045, 0.25], ["Sr", "8f", 0, 0.4048, 0.1042], ["Zn", "4c", 0, 0.8027, 0.25], ["Zn", "8f", 0, 0.1171, 0.0378], ["Al", "8f", 0, 0.299, 0.596]]}}, "values": {"formation_energy_eV_per_atom": -0.25, "energy_above_hull_meV_per_atom": 19, "cohesive_energy_eV_per_atom": 2.37, "band_gap_eV": 0.0, "states_at_fermi_level_per_eV_per_atom": 0.49, "unenhanced_sommerfeld_coefficient_mJ_per_K2_per_mol_of_atoms": 1.15, "density_g_per_cm3": 4.1, "volume_Å3_per_atom": 25.99, "magnetic_order": "none", "dimensions_of_bonding": 3, "is_polar": false, "nearest_neighbours_Å": {"Zn–Al": 2.61, "Sr–Zn": 3.23}, "neighbours": {"Sr1": "5 Zn (2 at 3.23, 2 at 3.32 and 1 at 3.45 Å), 4 Al at 3.53 Å and 4 Sr at 3.97 Å", "Sr2": "7 Zn at 3.23 to 3.54 Å, 4 Al (2 at 3.29, 1 at 3.34 and 1 at 3.36 Å) and 3 Sr (1 at 3.89 and 2 at 3.97 Å)", "Zn1": "2 Al at 2.61 Å (131° apart) and 7 Sr (2 at 3.23, 1 at 3.45 and 4 at 3.51 Å)", "Zn2": "3 Al (2 at 2.70 and 1 at 2.95 Å), 1 Zn at 2.93 Å and 6 Sr at 3.23 to 3.54 Å", "Al": "4 Zn (1 at 2.61, 2 at 2.70 and 1 at 2.95 Å) and 6 Sr at 3.29 to 3.53 Å"}, "lowest_mixture_of_other_formulas": [{"formula": "Sr2Zn2Al", "space_group": "Immm", "share_of_atoms": 0.799, "formation_energy_eV_per_atom": -0.257, "structure_is_from": "Alexandria"}, {"formula": "SrZn2Al2", "space_group": "I4/mmm", "share_of_atoms": 0.139, "formation_energy_eV_per_atom": -0.329, "structure_is_by_analogy": true}, {"formula": "Sr4Al5", "space_group": "P6_3/mmc", "share_of_atoms": 0.062, "formation_energy_eV_per_atom": -0.282, "structure_is_by_analogy": true}], "energy_above_that_mixture_meV_per_atom": 19}, "notes_on_the_results": {"notes": ["Started from a learned potential's guess instead, DFT relaxes the crystal into another form, which isn't clearly lower.", "No lower state came from starting with parallel spins."]}, "run_times": {"relaxation_and_ground_state": ["The learned potential PET-MAD, first guess at the structure, which DFT may not use (16 atoms): 14 s on 4 vCPUs (AMD EPYC).", "r²SCAN single point, 10 runs (16 atoms): from 16 s (96 k-points, light settings) to 78 s (288 k-points) on 4 vCPUs, summing to 7.8 min.", "r²SCAN relaxation, 3 runs (16 atoms): from 14 s (40 k-points, 4 steps) to 60 s (96 k-points, 4 steps) on 4 vCPUs, summing to 2.1 min.", "r²SCAN single point with band energies (16 atoms, 120 k-points, bands at 112 k-points): 57 s on 16 vCPUs (Intel Xeon).", "Together these used 56 vCPU-minutes."]}}